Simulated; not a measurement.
{"formula": "LaSn3", "space_group": "Pm-3m", "property": "shifts of the vibrations at Γ with pressure", "method": {"name": "harmonic modes at Γ, from force constants by perturbation theory in r²SCAN, in cells with 2% less and more volume, with the shape and atoms relaxed", "program": "The DFT code, with our own scripts for the modes and their slopes", "known_error": "In our only test on a metal, Sb, the slope was nearly twice the measured one, while in 14 insulators without moments, half of 62 measured slopes, all under 10 cm⁻¹ per GPa, were met within 0.4."}, "notes": ["A Grüneisen parameter is −d ln ν/d ln V, and a slope is that times the frequency over the bulk modulus, both at zero pressure and 0 K.", "Under 50 cm⁻¹ neither a Grüneisen parameter nor a slope counts as a value, since a small error in the forces can change them much.", "In our tests, two codes' Grüneisen parameters differed by up to 0.15 for lines above 170 cm⁻¹, and mostly by up to 0.4 for those from 90 to 150, and none under 90 was compared. For a line near 90 cm⁻¹ that pressure softens fast, they were −5.9 and −4.4.", "In our tests on 20 non-magnetic metals in r²SCAN, 1.5 times the k-points along each axis changed the highest line's Grüneisen parameter by 3% or less in 18, and by 10 and 14% in the other two.", "The k-points can move a metal's low modes far: in our tests a denser mesh raised one by half in one metal, and made a large imaginary one real in another.", "The values leave out spin–orbit coupling.", "The remaining notes are on the crystal's structure and ground state.", "r²SCAN puts grey tin, the reference for Sn, about 0.1 eV per atom too far below white tin, the metal (against the real difference in Mehl et al., arXiv:2010.07168). So a metal's formation energy can be about 0.1 eV too high for each Sn atom, as our fit to measured intermetallics also finds, with a wide scatter. That changes its energy above the hull only where elemental Sn is a competing phase."], "caution": "Some of these results are doubtful; see the notes after them.", "structure": {"cell": {"a": 4.801}, "sites": [["La", "1a", 0, 0, 0], ["Sn", "3c", 0, 0.5, 0.5]], "relaxed_in": "r²SCAN", "starting_structure": "a measured one from the Crystallography Open Database"}, "values": {"highest_mode_slope_cm-1_per_GPa": 4.5, "highest_mode_gruneisen_parameter": 1.9, "least_gruneisen_parameter_of_modes_from_50_cm-1": 1.9, "modes": [{"frequency_cm-1": 44, "symmetry": "T1u", "allowed_in": "infrared", "gruneisen_parameter": null, "slope_cm-1_per_GPa": null, "kinetic_energy_and_motion": "Sn 83%, La 17%"}, {"frequency_cm-1": 98, "symmetry": "T2u", "allowed_in": "neither Raman nor infrared", "gruneisen_parameter": 1.9, "slope_cm-1_per_GPa": 3.1, "kinetic_energy_and_motion": "Sn 100%"}, {"frequency_cm-1": 141, "symmetry": "T1u", "allowed_in": "infrared", "gruneisen_parameter": 1.9, "slope_cm-1_per_GPa": 4.5, "kinetic_energy_and_motion": "La 55%, Sn 45%"}], "bulk_modulus_GPa": 59}, "measured": ["Measured: bulk modulus 51.5 GPa (295 K, from elastic constants of the neutron phonon dispersion)."], "ground_state": {"method": "r²SCAN", "program": "dft", "energy_above_hull_meV_per_atom": 3, "magnetic_order": "none"}, "notes_on_the_results": {"notes": ["If it's really a metal, free electrons largely hide the infrared lines.", "In its harmonic spectrum, by frozen waves, a mode at Γ or on the zone's boundary is too soft, beside the calculation's noise, to be sure of its frequency or that it's real."]}, "run_times": {"this_property": ["r²SCAN relaxation in a fixed cell, 3 runs (4 atoms, 2,048 k-points, 1 step): 10 to 11 s each on 4 vCPUs (AMD EPYC), summing to 31 s.", "r²SCAN DFPT Γ-point phonons with their ground state, 3 runs (4 atoms, 2,048 k-points): 2.2 to 2.5 min each on 16 vCPUs (AMD EPYC), summing to 7.0 min.", "Together these used 1.9 vCPU-hours."]}}